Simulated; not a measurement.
{"material": "amorphous SiO₂/largely crystalline HfO₂ with an oxide layer of 50% La and 50% Zr, at 3.6×10¹⁴ cations/cm²", "family": "thinner and thicker dipole layers between amorphous silica and largely crystalline hafnia", "design": {"dopant": "La", "codopant": "Zr", "share": 50, "cations": 4}, "added_cations_1e14_per_cm2": {"La": 1.81, "Zr": 1.81}, "method": "Learned potentials made this structure. NEP89 quenched the two films, and PET-MAD relaxed them, and then, with every mass set to 25 u, melted the middle of the stack at 5000 K, held it at 3200 K for 4.5 ps, cooled it to 1400 K in 9 ps and then to 100 K, and relaxed it. r²SCAN at 500 eV (PAW, Γ point, dipole correction) then relaxed it for up to 12 steps, towards 0.12 eV/Å. Atoms tagged 0 stayed where the potentials put them, and those tagged 2 moved as one body. The undoped stacks' and crystalline oxides' values were calculated beforehand in the DFT code, with the same PAW files. A threshold shift is the vacuum step of a blank, which is the same stack with a layer of HfO₂, less this stack's. The blank's layer has as many cations as this one. What HSE06 adds to the blank is taken from a blank with eight. No cell was tested for whether bonds still join the silica to the hafnia.", "check_against_measurements": "At this dose the method failed its check. With La, Al and Y, mean shifts from the blank were 0.165 V off, where predicting no shift gives 0.166, though the three came out in the measured order. From the stack with no layer, which wasn't the check's zero, they were 0.05 V off. The measured values were interpolated or scaled from other doses, and the other elements and quantities are unchecked at this one. Measured with La alone, in other stacks: −55 mV for each 10¹⁴/cm² (Suarez-Segovia et al., IEEE Electron Device Letters), and −0.35 V from a cap of unknown dose (Sato et al., VLSI Symposium 2008). No measured shift was compared for Zr.", "limits": "There is no silicon channel, gate metal or fixed charge, and the layer was put at the interface by hand. The potentials have no explicit long-range electrostatics. PET-MAD's energies favour large dipoles more than r²SCAN's do, so it probably exaggerates differences between layers. The slab's free faces can set its gap. The melt's height is fixed by an assumed volume for each oxide, which the added thickness mostly repeats.", "note": "This is one small glass. Its step scatters from glass to glass by 0.6 to 1.2 V, depending on the layer, so only the mean of many is a prediction. A state's shares are as the DFT code divides it among the atoms, and another division would give other shares.", "zero_of_the_shifts": "The blank only adds HfO₂ to HfO₂, which should shift nothing, yet its vacuum step lies 0.21 ± 0.05 V from that of the stack with no layer, for an unknown cause. So the zero of these shifts is unsure by about that much, and those from the blank were mostly more negative than the measured ones.", "threshold_shift_of_all_cells_V": {"mean": -0.257, "standard_error": 0.071, "cells": 127, "mean_from_the_stack_with_no_layer": -0.046}, "r2SCAN": {"vacuum_step_hafnia_less_silica_eV": -1.859, "slab_gap_eV": 3.863, "highest_filled_state_shares": {"O": 0.94, "Si": 0.02, "Hf": 0.0, "Zr": 0.0, "La": 0.04}, "lowest_empty_state_shares": {"O": 0.38, "Si": 0.0, "Hf": 0.62, "Zr": 0.0, "La": 0.0}, "threshold_shift_V": -0.016, "largest_force_left_eV_per_angstrom": 0.083, "dopants": {"La": {"effective_coordination_number": 4.31, "oxygen_bond_angstrom": 2.35, "share_of_its_oxygens_on_Si": 0.38, "share_of_its_oxygens_on_Hf": 0.62}, "Zr": {"effective_coordination_number": 4.15, "oxygen_bond_angstrom": 2.008, "share_of_its_oxygens_on_Si": 0.25, "share_of_its_oxygens_on_Hf": 0.62}}, "Si_O_Si_bridges": 41, "oxygens_on_one_Si": 14, "O_O_bonds": 0}, "structure_from_the_learned_potentials": {"cell_angstrom": [10.5, 10.5, 28.0], "elements": "O Si Si Si O O O Si O O O Si Si O Si O Si Si Si O Si O O Si O O O Si Si O O O O O Si O O Si O O Si O O O O Si O O Si O O O O Si O Si O O O Si Si O O Si O O O O O O O O Hf O O Hf O O O O Hf O O Hf Hf O Hf O O O Hf O Hf O O O O O Hf O Hf O O O Hf O O Hf O O Hf Hf O O Hf O O O O Hf Hf O O O O Hf O Hf O O Hf O O O Hf O O O Hf O Hf O O Hf O Zr La O Zr O O O O La O", "tags": "11100011111001000110111001011001110001011000001100101011000001110010000121212211121221122211111221212111221211112122221122111122221211222222112111111111111", "positions_angstrom": [[3.256, 6.111, 11.48], [3.399, 4.504, 11.299], [6.765, 6.896, 9.082], [1.159, 3.825, 5.974], [6.919, 7.622, 5.99], [6.469, 1.469, 6.211], [9.926, 4.3, 9.929], [8.834, 10.49, 11.27], [5.696, 9.544, 10.244], [10.209, 1.442, 15.473], [6.026, 8.718, 12.775], [8.874, 3.632, 6.299], [10.361, 4.846, 8.474], [1.82, 1.447, 12.739], [3.841, 4.795, 5.778], [1.033, 4.197, 7.56], [7.846, 0.888, 6.888], [7.078, 1.57, 9.714], [4.56, 0.093, 9.849], [4.77, 3.497, 5.379], [8.314, 4.446, 10.308], [9.747, 0.646, 10.1], [5.549, 9.124, 15.336], [8.081, 8.376, 6.873], [1.217, 0.791, 8.21], [9.675, 0.041, 12.643], [1.856, 8.238, 7.391], [6.693, 9.279, 14.204], [0.508, 10.452, 9.386], [8.982, 2.022, 6.593], [10.392, 9.069, 8.843], [7.558, 3.097, 9.834], [6.271, 7.199, 10.626], [8.247, 4.825, 11.872], [2.26, 1.358, 7.108], [3.602, 4.779, 7.377], [3.718, 9.927, 8.601], [6.579, 8.671, 11.233], [2.317, 4.683, 5.185], [7.519, 0.959, 11.18], [1.196, 2.941, 12.629], [7.567, 8.204, 8.433], [1.594, 2.268, 5.959], [10.159, 4.002, 5.348], [4.715, 6.122, 5.456], [6.066, 3.047, 6.262], [4.384, 4.176, 12.557], [5.461, 1.416, 9.535], [0.318, 7.854, 7.867], [0.245, 6.421, 8.64], [1.472, 10.144, 10.62], [8.157, 9.908, 6.332], [2.223, 9.369, 12.931], [4.162, 3.597, 8.319], [8.17, 9.0, 11.166], [6.813, 3.577, 15.241], [7.372, 3.883, 5.737], [3.384, 2.216, 7.92], [7.768, 0.681, 8.474], [3.17, 9.232, 7.225], [5.41, 7.195, 6.466], [4.008, 4.03, 9.85], [7.689, 5.634, 9.399], [2.312, 0.115, 11.919], [5.585, 6.609, 7.981], [2.811, 0.039, 6.331], [3.741, 0.422, 11.209], [9.612, 7.793, 6.746], [8.996, 4.578, 7.622], [4.389, 8.449, 6.534], [5.712, 3.369, 7.834], [5.915, 2.231, 15.304], [4.269, 10.461, 22.386], [10.41, 6.516, 12.897], [5.741, 10.462, 21.001], [3.046, 10.332, 18.678], [2.976, 8.719, 22.758], [8.262, 6.96, 20.807], [1.954, 3.692, 11.42], [7.346, 3.534, 16.876], [9.026, 1.409, 13.94], [8.265, 3.461, 20.808], [1.811, 5.119, 19.141], [4.269, 3.462, 22.389], [6.853, 5.214, 21.292], [6.701, 7.026, 16.982], [9.567, 4.779, 13.368], [5.736, 6.963, 20.999], [0.17, 1.711, 22.809], [0.17, 8.713, 22.811], [3.133, 3.641, 18.704], [2.471, 6.785, 14.36], [8.322, 3.493, 18.718], [4.949, 3.205, 17.89], [7.14, 5.062, 19.032], [3.016, 10.463, 20.8], [5.417, 8.71, 22.814], [0.02, 8.338, 15.397], [9.521, 3.461, 22.389], [7.425, 0.208, 14.115], [1.603, 5.216, 21.287], [10.191, 0.244, 18.179], [1.083, 4.009, 13.892], [2.174, 3.166, 16.945], [1.606, 1.714, 21.286], [0.485, 6.965, 20.996], [9.425, 5.571, 15.331], [6.856, 1.712, 21.294], [2.154, 1.708, 19.08], [1.732, 8.778, 19.149], [5.827, 8.874, 17.336], [0.59, 8.888, 17.313], [5.741, 3.463, 21.002], [7.366, 1.702, 18.982], [1.605, 8.714, 21.284], [0.49, 10.463, 20.995], [0.168, 5.213, 22.812], [5.414, 5.213, 22.815], [4.756, 0.338, 17.796], [0.716, 1.755, 17.172], [9.519, 6.962, 22.389], [8.267, 10.456, 20.808], [4.439, 5.368, 19.158], [6.842, 8.902, 19.146], [3.724, 5.74, 16.914], [6.061, 1.67, 17.177], [3.014, 3.464, 20.805], [9.524, 10.46, 22.388], [8.228, 5.214, 22.762], [8.23, 1.714, 22.763], [8.352, 10.158, 18.686], [2.974, 5.218, 22.758], [1.933, 10.433, 16.991], [8.091, 3.332, 14.269], [6.855, 8.712, 21.292], [3.01, 6.972, 20.803], [0.489, 3.464, 20.996], [2.978, 1.715, 22.757], [4.266, 6.964, 22.387], [5.418, 1.712, 22.814], [2.966, 6.785, 18.642], [4.101, 8.449, 18.226], [8.228, 8.712, 22.765], [5.67, 5.218, 17.517], [10.036, 2.781, 12.58], [8.629, 7.252, 16.012], [4.57, 6.266, 13.298], [9.154, 8.406, 17.702], [1.061, 7.904, 13.662], [5.996, 4.955, 15.26], [10.073, 3.214, 17.952], [1.41, 7.072, 17.309], [7.81, 8.115, 14.513], [1.594, 5.201, 15.898], [7.253, 10.452, 17.043]]}, "structure_after_r2SCAN": {"cell_angstrom": [10.5, 10.5, 28.0], "elements": "O Si Si Si O O O Si O O O Si Si O Si O Si Si Si O Si O O Si O O O Si Si O O O O O Si O O Si O O Si O O O O Si O O Si O O O O Si O Si O O O Si Si O O Si O O O O O O O O Hf O O Hf O O O O Hf O O Hf Hf O Hf O O O Hf O Hf O O O O O Hf O Hf O O O Hf O O Hf O O Hf Hf O O Hf O O O O Hf Hf O O O O Hf O Hf O O Hf O O O Hf O O O Hf O Hf O O Hf O Zr La O Zr O O O O La O", "tags": "11100011111001000110111001011001110001011000001100101011000001110010000121212211121221122211111221212111221211112122221122111122221211222222112111111111111", "positions_angstrom": [[3.252, 6.017, 11.528], [3.403, 4.419, 11.293], [6.78, 6.874, 9.06], [1.159, 3.825, 5.974], [6.919, 7.622, 5.99], [6.469, 1.469, 6.211], [9.932, 4.292, 9.93], [8.868, 10.414, 11.19], [5.728, 9.502, 10.19], [10.352, 1.204, 15.364], [6.085, 8.654, 12.716], [8.874, 3.632, 6.299], [10.361, 4.846, 8.474], [1.868, 1.3, 12.726], [3.841, 4.795, 5.778], [1.033, 4.197, 7.56], [7.846, 0.888, 6.888], [7.09, 1.541, 9.726], [4.588, 0.06, 9.836], [4.77, 3.497, 5.379], [8.317, 4.417, 10.292], [9.775, 0.654, 10.067], [5.656, 8.875, 15.271], [8.081, 8.376, 6.873], [1.217, 0.791, 8.21], [9.749, -0.124, 12.537], [1.856, 8.238, 7.391], [6.803, 9.078, 14.151], [0.531, 10.44, 9.377], [8.982, 2.022, 6.593], [10.392, 9.069, 8.843], [7.566, 3.067, 9.83], [6.259, 7.154, 10.598], [8.224, 4.744, 11.868], [2.26, 1.358, 7.108], [3.602, 4.779, 7.377], [3.718, 9.927, 8.601], [6.607, 8.625, 11.172], [2.317, 4.683, 5.185], [7.558, 0.895, 11.174], [1.24, 2.777, 12.543], [7.567, 8.204, 8.433], [1.594, 2.268, 5.959], [10.159, 4.002, 5.348], [4.715, 6.122, 5.456], [6.066, 3.047, 6.262], [4.403, 4.048, 12.523], [5.474, 1.395, 9.554], [0.318, 7.854, 7.867], [0.245, 6.421, 8.64], [1.503, 10.082, 10.588], [8.157, 9.908, 6.332], [2.305, 9.207, 12.863], [4.162, 3.597, 8.319], [8.196, 8.932, 11.061], [6.902, 3.273, 15.132], [7.372, 3.883, 5.737], [3.384, 2.216, 7.92], [7.768, 0.681, 8.474], [3.17, 9.232, 7.225], [5.41, 7.195, 6.466], [4.041, 4.024, 9.844], [7.703, 5.617, 9.393], [2.361, -0.017, 11.89], [5.585, 6.609, 7.981], [2.811, 0.039, 6.331], [3.784, 0.341, 11.207], [9.612, 7.793, 6.746], [8.996, 4.578, 7.622], [4.389, 8.449, 6.534], [5.712, 3.369, 7.834], [5.994, 1.936, 15.191], [4.457, 10.104, 22.255], [10.512, 6.299, 12.804], [5.93, 10.105, 20.87], [3.188, 9.993, 18.548], [3.165, 8.362, 22.627], [8.45, 6.604, 20.675], [1.995, 3.549, 11.348], [7.494, 3.182, 16.74], [9.138, 1.212, 13.855], [8.453, 3.104, 20.677], [1.976, 4.775, 19.008], [4.457, 3.105, 22.257], [7.041, 4.858, 21.161], [6.837, 6.73, 16.861], [9.629, 4.6, 13.276], [5.924, 6.606, 20.868], [0.358, 1.354, 22.678], [0.358, 8.356, 22.68], [3.292, 3.29, 18.58], [2.606, 6.574, 14.314], [8.464, 3.151, 18.582], [5.102, 2.883, 17.764], [7.29, 4.721, 18.909], [3.204, 10.106, 20.669], [5.605, 8.354, 22.683], [0.15, 8.062, 15.267], [9.709, 3.104, 22.258], [7.577, -0.018, 14.12], [1.791, 4.859, 21.156], [10.346, -0.077, 18.048], [1.136, 3.826, 13.807], [2.331, 2.842, 16.82], [1.794, 1.357, 21.154], [0.673, 6.608, 20.865], [9.5, 5.31, 15.244], [7.044, 1.355, 21.163], [2.298, 1.368, 18.964], [1.877, 8.438, 19.024], [5.962, 8.549, 17.259], [0.734, 8.568, 17.182], [5.929, 3.106, 20.87], [7.511, 1.362, 18.86], [1.794, 8.357, 21.153], [0.678, 10.107, 20.864], [0.356, 4.856, 22.68], [5.603, 4.856, 22.683], [4.9, 0.017, 17.7], [0.876, 1.433, 17.056], [9.707, 6.606, 22.257], [8.455, 10.099, 20.677], [4.581, 5.032, 19.022], [7.022, 8.564, 19.027], [3.886, 5.488, 16.783], [6.199, 1.334, 17.046], [3.202, 3.107, 20.673], [9.712, 10.103, 22.256], [8.416, 4.858, 22.631], [8.418, 1.357, 22.632], [8.509, 9.839, 18.556], [3.162, 4.861, 22.627], [2.084, 10.105, 16.866], [8.17, 3.083, 14.148], [7.043, 8.356, 21.16], [3.198, 6.615, 20.671], [0.677, 3.108, 20.865], [3.166, 1.358, 22.626], [4.454, 6.607, 22.256], [5.606, 1.355, 22.683], [3.111, 6.462, 18.51], [4.254, 8.133, 18.169], [8.416, 8.355, 22.633], [5.82, 4.908, 17.401], [10.09, 2.621, 12.46], [8.74, 7.007, 15.881], [4.721, 6.113, 13.261], [9.304, 8.095, 17.581], [1.217, 7.655, 13.537], [6.102, 4.657, 15.183], [10.225, 2.878, 17.856], [1.532, 6.749, 17.201], [7.874, 7.854, 14.383], [1.742, 4.9, 15.807], [7.397, 10.119, 16.929]]}, "run_times": ["melt and quench of 2 cells with the learned potential PET-MAD, 64 runs (155 atoms): 3,767 to 5,596 s each on 4 vCPUs (AMD EPYC, Intel Xeon).", "r²SCAN relaxation, 128 runs (155 atoms): 109 to 782 s each on 16 vCPUs (AMD EPYC, Intel Xeon).", "HSE06 single point, 3 runs (155 atoms): 532 to 714 s each on 16 vCPUs (AMD EPYC, Intel Xeon)."]}